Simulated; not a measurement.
{"formula": "YZr3", "space_group": "P-6m2", "property": "plasma frequency and Fermi velocity", "method": {"name": "r²SCAN", "program": "The DFT code and BoltzTraP2 26.3.1", "known_error": "In our tests on 28 metals, its plasma frequencies missed the measured ones by 13% in the median and were mostly too high, most of all in the magnets Fe and FeSn, at 1.7 and 2.6 times the measured."}, "notes": ["BoltzTraP2 interpolated the bands from 1190 irreducible k-points. The sums over the Fermi surface are at 300 K, without spin–orbit coupling, averaged over magnetic domains. The plasma frequency is Drude's, unscreened. All electrons are taken to have one mean free path λ, which isn't calculated. Correlations that make electrons heavier are left out.", "These are the figures of the magnetic order that is given, and can change much with that order."], "structure": {"cell": {"a": 3.331, "c": 10.581}, "sites": [["Y", "1a", 0, 0, 0], ["Zr", "1b", 0, 0, 0.5], ["Zr", "2h", "1/3", "2/3", 0.2638]], "relaxed_in": "r²SCAN", "starting_structure": "a calculated one from the Alexandria database"}, "values": {"plasma_frequency_eV": 2.7, "rms_fermi_velocity_1e5_m_per_s": 2.64, "resistivity_times_mean_free_path_1e-16_ohm_m2": 21.4, "lowest_plasma_frequency_eV": 1.86, "highest_plasma_frequency_eV": 3.04, "resistivity_times_mean_free_path_along_best_axis_1e-16_ohm_m2": 18.4, "resistivity_times_mean_free_path_along_worst_axis_1e-16_ohm_m2": 31.8}, "ground_state": {"method": "r²SCAN", "program": "dft", "energy_above_hull_meV_per_atom": 87, "magnetic_order": "antiferromagnetic", "kind_of_order_is_decided_in_this_method": false}, "notes_on_the_results": {"notes": ["The plasma frequency is 3.04 eV in the ab plane and 1.86 along c, with a root mean square of 2.70. On their own k-mesh, these sums have 1.02 states per eV and atom at the Fermi level.", "The resistivity times λ is 18.4 × 10⁻¹⁶ Ω m² in the ab plane and 31.8 along c, with a harmonic mean of 21.4.", "The remaining notes are on the crystal's structure and ground state.", "Another structure of this formula, one from OQMD in space group Pmmn, lies 10 meV per atom below the crystal.", "The magnetic order is undecided, since the lowest states are too close to rank with confidence. Each spin is spread over several atoms or lies between them. The spin density's absolute value adds up to 0.36 μB per formula unit, and the moments within atomic spheres, without their signs, to 0.13. The state that counts as parallel spins has a net moment of 0.30 μB per formula unit, though part of that state's own spin density is opposed, so that its absolute value adds up to 0.39. DFT often gives a metal weak moments that the real one lacks, so this one's may not be real."]}, "run_times": {"this_property": ["r²SCAN single point with band energies, 5 runs (8 atoms, 1,400 k-points, spin-polarised): from 3.6 min to 13 min (both of those: bands at 320 k-points) on 4 vCPUs (Intel Xeon), summing to 34 min.", "r²SCAN single point with band energies, 3 runs (8 atoms, 1,400 k-points, spin-polarised): from 84 s to 2.4 min (both of those: bands at 595 k-points) on 16 vCPUs (Intel Xeon), summing to 5.2 min.", "BoltzTraP2, band interpolation and Boltzmann transport, 4 runs (8 atoms, 18 bands): from 5 s (78 irreducible k-points) to 32 s (1,190 irreducible k-points) on 4 vCPUs, summing to 52 s.", "Together these used 3.7 vCPU-hours."]}}